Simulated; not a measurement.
{"formula": "Ba2AlSiP", "space_group": "P2_1/m", "property": "Bader charges", "method": {"name": "r²SCAN+rVV10, with Bader's analysis of the density", "program": "our DFT code", "known_error": "In our tests on over 100 crystals, our DFT code's and VASP's mean charges of an element differed by 0.01 e in the median, and by about 0.3 e at most, in perchlorates, where our DFT code's match a calculation with all the electrons."}, "notes": ["A Bader charge is not an oxidation state: in a salt it's usually smaller, and in an alloy it also counts how the atoms share the space.", "Our own script averages the atoms' charges, and gives any maximum of the density on a bond between two like atoms of a non-metal or metalloid to those atoms."], "caution": "The crystal's structure or ground state is in some doubt; see the notes after the results.", "values": {"mean_charges_e": {"Ba": 1.3, "Al": 1.53, "Si": -2.15, "P": -1.97}, "mean_basin_volumes_Å3": {"Ba": 30.5, "Al": 13.3, "Si": 48.9, "P": 37.6}}, "structure": {"cell": {"a": 7.859, "b": 4.34, "c": 9.876, "beta": 107.37}, "sites": [["Ba", "2e", 0.1886, 0.25, 0.4067], ["Ba", "2e", 0.2297, 0.25, 0.9561], ["Al", "2e", 0.5164, 0.25, 0.7372], ["Si", "2e", 0.6547, 0.25, 0.2991], ["P", "2e", 0.8206, 0.25, 0.8242]], "relaxed_in": "r²SCAN+rVV10", "starting_structure": "a calculated one from the Alexandria database"}, "ground_state": {"method": "r²SCAN+rVV10", "program": "our DFT code", "energy_above_hull_meV_per_atom": 80, "magnetic_order": "none"}, "notes_on_the_results": {"notes": ["The remaining notes are on the crystal's structure and ground state.", "In r²SCAN+rVV10, a gap as narrow as this crystal's is often half the real one, or less."]}, "run_times": {"this_property": ["Our DFT code, r²SCAN+rVV10 single point with Bader charges (10 atoms, 120 k-points): 11 s on 16 vCPUs (AMD EPYC)."]}}